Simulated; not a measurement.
{"formula": "La3Au2In", "space_group": "P4/mmm", "property": "electric field gradients and quadrupole couplings", "method": {"name": "r²SCAN", "program": "dft", "known_error": "These runs use's own PAW data, which differ from the ground state's."}, "notes": ["The gradients are for atoms at rest. Vzz is the tensor's principal value of largest size. A coupling is the size of eQVzz/h, for the isotope's tabulated quadrupole moment Q (Stone, IAEA, INDC(NDS)-0833, 2021). A site's number counts its element's sites in the structure's order.", "Spin–orbit coupling is left out, which can move the gradients at and beside Au and In. In our tests it moved some heavy elements' by next to nothing, and Bi's in Bi₂Se₃ by over half."], "caution": "Some of these results are doubtful; see the notes after them.", "structure": {"cell": {"a": 3.783, "c": 11.804}, "sites": [["La", "1a", 0, 0, 0], ["La", "2g", 0, 0, 0.3175], ["Au", "2h", 0.5, 0.5, 0.159], ["In", "1d", 0.5, 0.5, 0.5]], "relaxed_in": "r²SCAN", "starting_structure": "a calculated one from the Alexandria database"}, "values": {"sites": {"La1": {"Vzz_1e21_V_per_m2": -0.92, "asymmetry": 0.0, "isotope": "139La", "quadrupole_coupling_size_MHz": 4.56, "highest_NQR_line_MHz": 0.978}, "La2": {"Vzz_1e21_V_per_m2": -0.51, "asymmetry": 0.0, "isotope": "139La", "quadrupole_coupling_size_MHz": 2.52, "highest_NQR_line_MHz": 0.539}, "Au": {"Vzz_1e21_V_per_m2": 1.83, "asymmetry": 0.0, "Vzz_axis": "along c", "isotope": "197Au", "quadrupole_coupling_size_MHz": 24.2, "highest_NQR_line_MHz": 12.1}, "In": {"Vzz_1e21_V_per_m2": -8.3, "asymmetry": 0.0, "isotope": "115In", "quadrupole_coupling_size_MHz": 155, "highest_NQR_line_MHz": 25.8}}}, "ground_state": {"method": "r²SCAN", "program": "dft", "energy_above_hull_meV_per_atom": 50, "magnetic_order": "none"}, "notes_on_the_results": {"notes": ["At Au, a coarser mesh of k-points changes the gradient by 5%.", "By Löwdin's projections in the DFT code, Au's d orbitals hold 9.60 electrons, and dxy + dx²−y² − (dxz + dyz)/2 − dz² is −0.01, with z along the axis of Vzz. These counts move charge from anions to cations, so they compare only between sites with like neighbours, and to about 0.03 electron. A positive imbalance makes Vzz more positive, but uneven p orbitals, which aren't counted, often outweigh it.", "The gradient at Au is less sure than the known error says. Those of linear gold(I) were 11 to 38% too small, and those of square-planar gold(III) up to 1.9 mm/s off, most of all where the measured one is near zero.", "At La1, La2 and In, a coarser mesh of k-points may change the gradient by up to a quarter, or by 0.04 × 10²¹ V/m² where it is small."]}, "run_times": {"this_property": ["r²SCAN single point with electric field gradients (6 atoms, 2,250 k-points): 72 s on 4 vCPUs (Intel Xeon).", "r²SCAN single point with electric field gradients on a coarser k-mesh as a check (6 atoms, 1,152 k-points): 34 s on 4 vCPUs (Intel Xeon).", "r²SCAN single point (6 atoms, 486 k-points): 20 s on 4 vCPUs (AMD EPYC).", "Together these used 8.4 vCPU-minutes."]}}